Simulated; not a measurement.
{"material": "amorphous Ta₇₆La₂₄ oxide", "nominal_atomic_percent": {"La": 7.36, "O": 69.33, "Ta": 23.31}, "how_its_cells_were_made": "The learned potential PET-MAD-S 1.6 cooled 6 melts of about 100 atoms (starting temperature 3900 to 4500 K) at 86 to 99 K/ps, with its pressure corrected to DFT's, to 45% of their starting temperature, and then to 300 K in a few ps. VASP, in r²SCAN+rVV10 without spin, then relaxed each glass's atoms and volume at 0 K. Springs kept the hot anions from pairing. So fast a quench leaves more disorder than a real glass has, and the composition may really crystallise or unmix.", "cell": "Number 3 of 6. One cell's values scatter about the glass's.", "atoms_in_the_cell": {"La": 8, "O": 72, "Ta": 24}, "structure": {"method": "A learned potential's quench, last relaxed in r²SCAN+rVV10 by our DFT code.", "cubic_cell_side_angstrom": 11.342, "positions_angstrom": {"La": [[2.26, 9.45, 2.51], [9.65, 10.82, 2.0], [10.4, 5.65, 9.66], [1.06, 1.11, 5.7], [3.54, 6.75, 0.01], [5.46, 8.06, 8.29], [6.58, 5.02, 9.85], [4.31, 1.84, 0.72]], "O": [[3.98, 2.83, 9.78], [6.25, 7.44, 3.5], [10.52, 0.98, 4.02], [0.2, 8.57, 6.55], [10.19, 1.25, 6.79], [5.95, 3.71, 7.86], [7.93, 5.88, 5.01], [3.94, 8.75, 4.32], [7.1, 9.54, 1.43], [6.15, 1.93, 2.25], [7.06, 4.53, 2.68], [4.28, 6.02, 9.06], [9.74, 5.29, 2.83], [2.93, 1.45, 7.2], [6.26, 3.41, 0.15], [2.74, 0.17, 9.78], [6.27, 10.0, 4.34], [5.15, 1.05, 8.15], [9.45, 9.07, 0.32], [6.97, 10.2, 7.51], [1.66, 5.23, 3.2], [9.52, 5.66, 6.95], [7.94, 2.43, 3.86], [4.33, 8.29, 1.64], [4.82, 10.14, 9.12], [8.93, 3.96, 0.27], [1.83, 8.16, 0.46], [2.65, 11.3, 1.12], [7.74, 6.9, 1.36], [8.48, 4.06, 8.67], [8.38, 6.82, 10.04], [10.21, 2.07, 9.81], [1.95, 5.13, 6.05], [0.15, 9.25, 3.85], [9.09, 8.78, 6.02], [7.91, 1.14, 8.73], [1.6, 2.95, 4.27], [8.82, 1.68, 1.29], [0.69, 6.27, 7.76], [6.85, 6.11, 7.71], [0.67, 10.06, 9.94], [0.29, 3.99, 10.83], [10.98, 7.99, 9.39], [8.24, 11.34, 5.22], [10.99, 0.85, 0.55], [1.78, 2.04, 11.06], [11.23, 3.16, 2.01], [6.29, 8.06, 6.05], [0.35, 10.02, 1.2], [11.16, 6.3, 4.83], [3.24, 4.37, 0.37], [10.66, 3.69, 5.05], [5.96, 0.67, 10.9], [8.43, 2.97, 6.43], [4.07, 5.84, 4.1], [7.32, 9.66, 10.01], [5.33, 1.26, 4.97], [4.59, 10.7, 2.75], [1.87, 5.72, 9.85], [3.94, 6.86, 6.63], [6.33, 4.1, 5.36], [11.03, 3.61, 7.74], [4.25, 3.33, 3.3], [9.13, 7.9, 3.54], [2.64, 4.03, 8.25], [10.87, 6.74, 0.38], [2.54, 8.01, 8.51], [1.71, 10.53, 7.5], [5.91, 7.41, 10.69], [3.92, 3.49, 5.99], [4.3, 10.24, 6.49], [2.62, 11.26, 4.42]], "Ta": [[4.43, 10.95, 4.73], [1.34, 0.13, 11.18], [5.93, 2.85, 4.07], [7.47, 9.64, 5.88], [11.21, 5.0, 6.5], [2.23, 3.82, 10.29], [7.51, 3.1, 1.48], [0.02, 4.39, 3.37], [2.95, 4.25, 4.53], [4.33, 2.83, 7.85], [8.13, 6.27, 3.13], [5.72, 9.12, 2.55], [7.69, 8.12, 11.19], [9.13, 1.61, 5.09], [9.29, 2.35, 8.21], [4.84, 7.28, 4.96], [6.51, 11.27, 9.34], [3.48, 11.16, 8.11], [10.4, 2.69, 0.3], [2.66, 5.96, 7.9], [7.66, 4.86, 6.64], [10.55, 8.09, 4.89], [11.29, 8.44, 11.28], [0.92, 8.89, 8.23]]}}, "density": {"method": "The volume that VASP's r²SCAN+rVV10 gave after the learned potential's quench.", "known_error": "It was 4% from the measured density (root mean square) in 45 oxide glasses and dense films.", "g_per_cm3": 7.52}, "thermal_conductivity": {"method": "Calculated by the harmonic theory of Allen and Feldman, in r²SCAN+rVV10 without spin, by our plane-wave PAW DFT code. That relaxed the cell's atoms again at its volume, to 0.003 eV/Å, and found its force constants by perturbation theory, at 500 eV and Γ. They were interpolated to 4×4×4 wavevectors, with the long-ranged forces of the Born charges. A mode's diffusivity sums its couplings to the others by the heat flux, and we gave that sum's delta function a Gaussian's standard deviation of 1 meV, which is four spacings of the lower half of the modes. The modes have Bose–Einstein statistics, and the structure is frozen at every temperature. Anharmonicity, the long free paths of sound waves, any electrons' heat and a film's interfaces are left out.", "known_error": "It usually reads low, and it failed its check on films. For about 55 bulk oxide glasses at room temperature, it gave a median 0.8 of the measured value, and 0.65 to 1.1 for eight in ten. About a quarter of those were measured as diffusivities, which we multiplied by our own heat capacities. For 19 oxide and nitride films the median was 0.8 too, but that range was 0.5 to 1.6, and it predicted the changes between one laboratory's films no better than assuming none. In–Zn and In–Ga–Zn oxides read 0.45 to 0.75, and no oxide of Hf or Zr could be checked. Other temperatures are nearly unchecked, and the cold values can be much lower still, as Si₃N₄'s was at 100 K.", "at_300_k_w_per_m_k": 0.708, "along_x_y_and_z_at_300_k_w_per_m_k": [0.734, 0.699, 0.689], "by_temperature_w_per_m_k": {"100 K": 0.375, "150 K": 0.499, "200 K": 0.591, "250 K": 0.658, "300 K": 0.708, "400 K": 0.772, "500 K": 0.809, "600 K": 0.832}}, "dielectric_response": {"method": "Perturbation theory in r²SCAN+rVV10 by our DFT code, on a shifted 2×2×2 mesh, with the ions' part from the harmonic modes at Γ. One soft mode can dominate that part in a cell.", "known_error": "These weren't themselves checked against measurements. In 356 oxide cells both constants were a median 2% above those of a method in VASP, whose static constant erred by about 25% against measured oxides. That one was 1.6 to 1.8 times too high for five of nine films with much La or Zr, and only 0.4 to 0.6 of the four highest measured constants, those of Nb₂O₅, SrTa₂O₆, LaLuO₃ and a bismuth borate.", "electronic_dielectric_constant": 4.32, "static_dielectric_constant": 23.3, "mean_born_charges_e": {"La": 4.46, "O": -2.51, "Ta": 6.04}}, "run_times": ["r²SCAN+rVV10 relaxation, perturbation theory with a field and Allen–Feldman sums in our DFT code (104 atoms): 651 s on 16 vCPUs (AMD EPYC)."]}